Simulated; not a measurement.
{"formula": "Ba3Ho2P4S16", "space_group": "Pbcn", "property": "relaxed structure and ground state", "method": {"name": "optB88-vdW", "program": "VASP 6.6.1", "in_general": "The crystal is relaxed with density functional theory in VASP, a plane-wave PAW code, using optB88-vdW, a nonlocal van der Waals functional, with spin. DFT starts from a learned potential's guess (PET-MAD or PET-OMat) where that lies near the starting structure, and from the starting structure too where the guess goes far. A few collinear magnetic orders are tried wherever a moment survives, and the relaxation keeps the starting symmetry unless such an order lowers it. All this is at 0 K, for perfectly ordered crystals, without zero-point energy, spin–orbit coupling or a Hubbard U. VASP gives the energies, forces and stresses, and our own optimiser moves the atoms and the cell, with the stress corrected for the finite cutoff.", "caveats": ["Holding 4f in the core can leave false steps in formation energy against La and Lu, which keep it in the valence. We haven't measured them in optB88-vdW. A frozen 4f shell overstates the lanthanides' contraction. In our r²SCAN tests against measured cells, insulators' volumes were typically 2% too large with Pr or Nd and 1 to 2% too small with Dy to Tm, against 0.5% too large with Y, La or Lu.", "Our PAW files hold the 4f electrons of Ho in the core, as those of a trivalent ion, so its 4f moments and levels are left out unless a method treats that shell by name."]}, "notes": ["Ho is calculated as trivalent, with its 4f electrons held in the core, so their moment and levels are left out.", "Holding 4f in the core can leave false steps in formation energy against La and Lu, which keep it in the valence. We haven't measured them in optB88-vdW. A frozen 4f shell overstates the lanthanides' contraction. In our r²SCAN tests against measured cells, insulators' volumes were typically 2% too large with Pr or Nd and 1 to 2% too small with Dy to Tm, against 0.5% too large with Y, La or Lu."], "structure": {"cell": {"a": 19.137, "b": 10.264, "c": 12.637}, "sites": [["Ba", "4c", 0, 0.1188, 0.25], ["Ba", "8d", 0.2276, 0.214, 0.613], ["Ho", "8d", 0.0737, 0.3709, 0.8879], ["P", "8d", 0.1031, 0.4945, 0.1403], ["P", "8d", 0.1308, 0.0587, 0.9531], ["S", "8d", 0.0151, 0.3863, 0.0989], ["S", "8d", 0.0307, 0.1185, 0.9155], ["S", "8d", 0.0688, 0.3179, 0.6702], ["S", "8d", 0.1467, 0.0669, 0.1167], ["S", "8d", 0.1496, 0.1228, 0.3954], ["S", "8d", 0.1531, 0.433, 0.2719], ["S", "8d", 0.1693, 0.4961, 0.5136], ["S", "8d", 0.1927, 0.2069, 0.8871]], "relaxed_in": "optB88-vdW", "starting_structure": "a measured one from the Crystallography Open Database", "before_relaxation": {"space_group": "Pbcn", "cell": {"a": 19.088, "b": 10.248, "c": 12.565}, "sites": [["Ba", "4c", 0, 0.1194, 0.25], ["Ba", "8d", 0.2275, 0.2105, 0.6114], ["Ho", "8d", 0.0733, 0.372, 0.8869], ["P", "8d", 0.1023, 0.4949, 0.1396], ["P", "8d", 0.131, 0.0621, 0.9515], ["S", "8d", 0.0157, 0.3869, 0.0988], ["S", "8d", 0.0315, 0.1194, 0.9145], ["S", "8d", 0.0691, 0.3194, 0.6691], ["S", "8d", 0.1469, 0.0697, 0.113], ["S", "8d", 0.1502, 0.1173, 0.3942], ["S", "8d", 0.1522, 0.4328, 0.2698], ["S", "8d", 0.1677, 0.494, 0.5137], ["S", "8d", 0.1921, 0.2078, 0.8853]]}}, "values": {"volume_Å3_per_atom": 24.82, "density_g_per_cm3": 3.69, "formation_energy_eV_per_atom": -1.274, "band_gap_eV": 2.24, "least_direct_gap_eV": 2.26, "magnetic_order_without_4f_moments": "none"}, "measured": ["The calculation began from the structure of COD 4000673 (Klawitter et al., Chemistry of Materials, 2005, doi:10.1021/cm051860n)."], "notes_on_the_results": {"notes": ["Relaxed Ba₃Ho₂P₄S₁₆: space group Pbcn, 100 atoms in the primitive cell, 24.82 Å³ per atom, 3.69 g/cm³", "Neighbours: Ba1 has 8 S at 3.26 to 3.40 Å [distorted BaS₈ cube]. Ba2 has 9 S at 3.24 to 3.53 Å. Ho has 8 S at 2.74 to 3.02 Å. P1 and P2 have 4 S at 2.02 to 2.10 Å. S1 and S3 have 1 P at 2.07 to 2.08 Å, 2 Ho at 2.81 to 3.02 Å and 1 Ba at 3.30 to 3.36 Å. S2 and S6 have 1 P at 2.02 to 2.07 Å, 1 Ho at 2.74 to 2.92 Å and 1 Ba at 3.26 to 3.39 Å. S4 has 1 P at 2.09 Å and 3 Ba (1 at 3.27, 1 at 3.29 and 1 at 3.32 Å). S5 has 1 P at 2.03 Å and 2 Ba at 3.27 and 3.40 Å. S7 and S8 have 1 P at 2.04 to 2.10 Å, 1 Ho at 2.78 to 2.83 Å and 2 Ba at 3.24 to 3.53 Å. The shortest Ba–P distance is 3.84 Å.", "Formation energy: −1.274 eV per atom, from bcc Ba (space group Im-3m), hcp Ho (space group P6_3/mmc), black P (space group Cmce; measured enthalpies usually start from red P or else from white P, which lies higher) and orthorhombic S₈ (space group Fddd).", "Magnetism: no moments survive from a start with parallel spins. Ho's 4f moment is left out, since its 4f electrons are held in the core.", "Band gap (optB88-vdW): 2.24 eV, indirect, from Γ to a point near k = (0.03, 0.23, 0.21). At their nearest, the two edges' k-points lie 0.17 Å⁻¹ apart. The least direct gap is 2.26 eV, at a point near k = (0, 0, 0.17). Here k is in the reciprocal axes of the conventional cell."]}, "run_times": {"this_calculation": ["The learned potential PET-OMat, first guess at the structure, which DFT may not use (100 atoms): 23 s on 4 vCPUs (AMD EPYC).", "VASP, optB88-vdW single point, 2 runs (100 atoms): 20 min (4 k-points, spin-polarised, light settings) and 28 min (12 k-points) on 32 vCPUs (AMD EPYC).", "The learned potential PET-OMat, finite-difference Hessian to precondition DFT's relaxation (100 atoms): 29 s on 4 vCPUs (AMD EPYC).", "VASP, optB88-vdW relaxation (100 atoms, 4 k-points, 5 steps): 68 min on 32 vCPUs (AMD EPYC).", "VASP, optB88-vdW single point with band energies (100 atoms, 4 k-points, bands at 65 k-points): 2.5 h on 32 vCPUs (AMD EPYC).", "Together these used 143 vCPU-hours."]}}